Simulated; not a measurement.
{"formula": "CaScAlSiO6", "space_group": "P2_1/c", "property": "band gap", "method": {"name": "HSE06, without phonons or spin–orbit coupling, but for the values that name the coupling", "program": "dft"}, "notes": ["HSE06's band edges were sought on its k-mesh, at points where the ground state's bands lie at or near their edges, and where its own levels pointed to a narrower gap. So a place that symmetry doesn't fix is usually taken from those bands, and is only rough.", "Coordinates of k are in the reciprocal axes of the conventional cell."], "values": {"band_gap_eV": 6.95, "gap_type": "indirect", "valence_top_at": "Γ", "conduction_bottom_at": "near k = (0.45, 0, −0.45)", "least_direct_gap_eV": 7.02, "least_direct_gap_at": "near k = (0.43, 0, −0.58)", "band_gap_with_spin_orbit_eV": 6.95}, "structure": {"cell": {"a": 5.457, "b": 8.997, "c": 9.921, "beta": 106.01}, "sites": [["Ca", "4e", 0.2492, 0.1887, 0.4976], ["Sc", "4e", 0.2593, 0.5965, 0.5013], ["Al", "4e", 0.4447, 0.5895, 0.2109], ["Si", "4e", 0.0592, 0.5939, 0.7925], ["O", "4e", 0.0177, 0.0916, 0.8792], ["O", "4e", 0.0342, 0.7457, 0.3604], ["O", "4e", 0.1334, 0.5141, 0.1487], ["O", "4e", 0.3483, 0.5271, 0.8552], ["O", "4e", 0.4645, 0.0909, 0.1066], ["O", "4e", 0.4666, 0.7447, 0.6287]], "relaxed_in": "r²SCAN", "starting_structure": "a calculated one from the Materials Project"}, "ground_state": {"method": "r²SCAN", "program": "dft", "energy_above_hull_meV_per_atom": 11, "band_gap_eV": 5.56, "magnetic_order": "none"}, "notes_on_the_results": {"notes": ["Spin–orbit coupling doesn't change the gap in r²SCAN on this structure, and so is taken not to change HSE06's."], "on_the_method": {"known_error": "In our tests on 19 crystals other than halides to which it gave over 6 eV, HSE06 missed the measured gap, mostly an edge of absorption, by 0.65 eV on average, and was usually too narrow."}}, "run_times": {"this_property": ["HSE06 single point with band energies (40 atoms, 16 k-points, bands at 6 k-points): 57 s on 16 vCPUs (AMD EPYC).", "r²SCAN+SOC single point with band energies (40 atoms, 24 k-points, with a search for the band edges over many further k-points): 41 s on 16 vCPUs (AMD EPYC).", "Together these used 26 vCPU-minutes.", "Of these, the runs added for a study of the band edges with spin–orbit coupling (methods run: r²SCAN+SOC) used 11 vCPU-minutes.", "A calculation may also rest on runs that weren't added for it."]}}